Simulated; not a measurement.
{"formula": "Tl3(SeO4)F", "space_group": "P-43m", "property": "Bader charges", "method": {"name": "r²SCAN, with Bader's analysis of the density", "program": "our DFT code", "known_error": "In our tests on over 100 crystals, our DFT code's and VASP's mean charges of an element differed by 0.01 e in the median, and by about 0.3 e at most, in perchlorates, where our DFT code's match a calculation with all the electrons."}, "notes": ["A Bader charge is not an oxidation state: in a salt it's usually smaller, and in an alloy it also counts how the atoms share the space.", "Our own script averages the atoms' charges, and gives any maximum of the density on a bond between two like atoms of a non-metal or metalloid to those atoms.", "The values leave out spin–orbit coupling.", "The remaining notes are on the crystal's structure and ground state.", "The gap in r²SCAN is typically 20 to 30% too narrow, by our tests.", "With spin–orbit coupling a gap in r²SCAN is usually too narrow, so it needn't be nearer the real one than the gap without."], "values": {"mean_charges_e": {"Tl": 0.83, "Se": 2.92, "O": -1.14, "F": -0.82}, "mean_basin_volumes_Å3": {"Tl": 30.3, "Se": 8.8, "O": 17.2, "F": 15.6}}, "structure": {"cell": {"a": 5.688}, "sites": [["Tl", "3c", 0, 0.5, 0.5], ["Se", "1a", 0, 0, 0], ["O", "4e", 0.1677, 0.1677, 0.1677], ["F", "1b", 0.5, 0.5, 0.5]], "relaxed_in": "r²SCAN", "starting_structure": "a calculated one, made by putting other elements into a structure from the Materials Project or the Crystallography Open Database and relaxing it with the learned potential PET-OMat"}, "ground_state": {"method": "r²SCAN", "program": "our DFT code", "energy_above_hull_meV_per_atom": 30, "magnetic_order": "none"}, "run_times": {"this_property": ["Our DFT code, r²SCAN single point with Bader charges (9 atoms, 256 k-points): 18 s on 4 vCPUs (Intel Xeon)."]}}